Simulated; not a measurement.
{"formula": "LaP3O9", "space_group": "C222_1", "property": "surface energy and band edges", "of": {"face": "(0 0 1)", "terminations": ["half a plane of O, with O at 0.62 Å and PO3 at 1.54 Å beneath it as cut", "half a plane of O, with O at 0.62 Å and PO3 at 1.54 Å beneath it as cut"]}, "method": {"name": "r²SCAN on a slab", "program": "dft"}, "notes": ["The cut leaves half of one plane on each side, and a face that ends in a whole plane can have very different values.", "The cut breaks 4.1 La–O (2.50 Å) and 2.0 P–O (1.60 Å) bonds per nm², for the two new faces together.", "The slab's two sides end in the same planes, but their atoms may lie differently, so its energy and stress are their means, and any pair of numbers has one for each.", "The slab is bare and stoichiometric. A learned potential (PET-OMat) chose its cut and starting positions, from which r²SCAN relaxed it, with its middle held.", "The remaining notes are on the crystal's structure and ground state.", "The gap in r²SCAN is typically 20 to 30% too narrow, by our tests."], "caution": "Some of these results are doubtful; see the notes after them.", "structure": {"cell": {"a": 8.678, "b": 11.314, "c": 7.424}, "sites": [["La", "4a", 0.1267, 0, 0], ["P", "4a", 0.7475, 0, 0], ["P", "8c", 0.0075, 0.3262, 0.451], ["O", "4b", 0, 0.3768, 0.25], ["O", "8c", 0.0231, 0.1976, 0.0438], ["O", "8c", 0.1384, 0.3916, 0.96], ["O", "8c", 0.15, 0.3725, 0.5356], ["O", "8c", 0.1563, 0.0194, 0.6658]], "relaxed_in": "r²SCAN", "starting_structure": "a measured one from the Crystallography Open Database", "slab": {"atoms": 156, "thickness_A": 22.3, "surface_cell": {"a": 7.13, "b": 14.19, "gamma": 104.0}}}, "values": {"mean_surface_energy_J_per_m2": null, "ionisation_energy_eV": null, "electron_affinity_eV": null}, "ground_state": {"method": "r²SCAN", "program": "dft", "energy_above_hull_meV_per_atom": 0, "magnetic_order": "none"}, "notes_on_the_results": {"notes": ["More than 3.5 Å below the face, neighbouring atoms move 0.5 Å against each other as the slab relaxes, so it may no longer be a piece of this crystal. So its figures are unreliable, and none is given as a value.", "The remaining notes are on the crystal's structure and ground state.", "Learned potentials relaxed some other structures of this formula and put them higher, and DFT didn't calculate them, so one may still be lower."], "on_the_method": {"known_error": "None applies, since it gives no value."}}, "run_times": {"this_property": ["The learned potential PET-OMat, first guess at the structure, which DFT may not use (26 atoms): 12 s on 4 vCPUs (AMD EPYC).", "The learned potential PET-OMat, screening and relaxations of candidate slabs, 4 runs: from 5.2 min (at most 128 atoms, 1 face) to 19 min (at most 128 atoms, 12 faces) on 16 vCPUs, summing to 40 min.", "r²SCAN relaxation in a fixed cell, 6 runs (cell with vacuum): from 31 s (52 atoms, 9 k-points, 7 steps) to 7.0 min (156 atoms, 6 k-points, 20 steps) on 16 vCPUs (AMD EPYC), summing to 12 min.", "r²SCAN single point, 11 runs: from 14 s (52 atoms, 24 k-points) to 9.2 min (156 atoms, 32 k-points, cell with vacuum) on 16 vCPUs (AMD EPYC), summing to 19 min.", "r²SCAN single point, 5 runs: from 20 s (26 atoms, 36 k-points) to 40 s (52 atoms, 4 k-points, cell with vacuum) on 4 vCPUs (AMD EPYC), summing to 2.3 min.", "r²SCAN single point with band energies, 3 runs (cell with vacuum): from 41 s (78 atoms, 9 k-points, bands at 16 k-points) to 5.0 min (156 atoms, 6 k-points, bands at 17 k-points) on 16 vCPUs (AMD EPYC), summing to 6.7 min.", "r²SCAN single point with band energies (26 atoms, 3×3×3 k-mesh, bands at 1 k-point): 17 s on 4 vCPUs (AMD EPYC).", "HSE06 single point with band energies (26 atoms, 3×3×3 k-mesh, bands at 1 k-point): 36 s on 16 vCPUs (AMD EPYC).", "HSE06 single point, 2 runs (52 atoms, 4 k-points, cell with vacuum): 6.5 to 9.5 min each on 16 vCPUs (AMD EPYC).", "Together these used 25 vCPU-hours.", "These runs were for 4 cuts of its faces together."]}}